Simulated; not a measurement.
{"series": "infrared bands: dissociative adsorption, as the face changes (reaction: SiH₃CH₃(g) → SiH₂CH₃* + H*; crystal: Si; cover of the other sites: none)", "what_changes": "the face", "about": "These values are gathered from the members' own records, and the series may have further members that aren't given here. A pair of members is compared in the methods that have both. The methods disagree on it if two put it in opposite orders, each by more than any stated margin, and it's otherwise too close to tell if one is within that margin. Signs are counted likewise. A percentage is null where the mean size is within the margin. Agreement between methods doesn't show that they're right.", "quantities": [{"quantity": "the harmonic wavenumber of the mean C–H stretch of CH₃ on M, after the step, in cm⁻¹", "methods_and_checks": ["Plane-wave PAW DFT on slabs in VASP 6.6.1, with each method's force constants at its own minimum, for the atoms around the named group alone. In the quantity's name, M stands for an added group's central atom, A for one of the face's own atoms other than C, N, O or a chalcogen, and Hal for a halogen. A mean is over r²SCAN+rVV10's modes of that motion, by our code's assignment, whatever their phase or intensity, so neither it nor a highest mode need be where a member's band peaks. The other methods' modes are matched to those. Anharmonicity, which these values lack, lowers a stretch of H by about 4%, or more if it's hydrogen-bonded. Against 31 measured bands of groups on semiconductors, r²SCAN+rVV10's wavenumbers (with anharmonicity for stretches of H, and otherwise harmonic) are a median 0.6% off, or 12 cm⁻¹, with 12 too high. 30 are within 6%, and the worst is 7% off. Of 23 differences of 20 cm⁻¹ or more between like bands, 23 have the right sign, and their median error is 30%. That passed our marks, which were a median of 2.5%, nine in ten within 6%, four signs in five, and differences to 50%."], "members": [{"member": "(001)-2×1, at the two atoms of one dimer (bare Si and bare Si)", "note": "Here it's the mean C–H stretch of CH₃ on Si.", "r²SCAN+rVV10": 3077.0, "rev-vdW-DF2": 2991.0, "PBEsol": 3014.0}, {"member": "(111)-2×2 with adatoms, at an adatom and the nearest rest atom (bare Si and bare Si)", "note": "Here it's the mean C–H stretch of CH₃ on Si.", "r²SCAN+rVV10": 3076.0, "rev-vdW-DF2": 2986.0, "PBEsol": 3004.0}], "agreement": {"margin": 10.0, "all methods": {"on_each_member's_sign": {"agree": 2, "disagree": 0}, "on_each_pair's_order": {"agree": 0, "disagree": 0, "too_close_to_tell": 1}}, "rev-vdW-DF2 against r²SCAN+rVV10": {"on_each_member's_sign": {"agree": 2, "disagree": 0}, "on_each_pair's_order": {"agree": 0, "disagree": 0, "too_close_to_tell": 1}, "mean_difference": -88.0, "mean_absolute_difference_as_percent_of_the_mean_size": 2.9, "mean_absolute_difference_in_changes_between_members_as_percent_of_their_mean_size": null}, "PBEsol against r²SCAN+rVV10": {"on_each_member's_sign": {"agree": 2, "disagree": 0}, "on_each_pair's_order": {"agree": 0, "disagree": 0, "too_close_to_tell": 1}, "mean_difference": -67.5, "mean_absolute_difference_as_percent_of_the_mean_size": 2.2, "mean_absolute_difference_in_changes_between_members_as_percent_of_their_mean_size": null}}}, {"quantity": "the harmonic wavenumber of the mean M–H stretch of MH₂, after the step, in cm⁻¹", "methods_and_checks": ["Plane-wave PAW DFT on slabs in VASP 6.6.1, with each method's force constants at its own minimum, for the atoms around the named group alone. In the quantity's name, M stands for an added group's central atom, A for one of the face's own atoms other than C, N, O or a chalcogen, and Hal for a halogen. A mean is over r²SCAN+rVV10's modes of that motion, by our code's assignment, whatever their phase or intensity, so neither it nor a highest mode need be where a member's band peaks. The other methods' modes are matched to those. Anharmonicity, which these values lack, lowers a stretch of H by about 4%, or more if it's hydrogen-bonded. Against 31 measured bands of groups on semiconductors, r²SCAN+rVV10's wavenumbers (with anharmonicity for stretches of H, and otherwise harmonic) are a median 0.6% off, or 12 cm⁻¹, with 12 too high. 30 are within 6%, and the worst is 7% off. Of 23 differences of 20 cm⁻¹ or more between like bands, 23 have the right sign, and their median error is 30%. That passed our marks, which were a median of 2.5%, nine in ten within 6%, four signs in five, and differences to 50%."], "members": [{"member": "(001)-2×1, at the two atoms of one dimer (bare Si and bare Si)", "note": "Here it's the mean Si–H stretch of SiH₂ on C and Si.", "r²SCAN+rVV10": 2179.0, "rev-vdW-DF2": 2109.0, "PBEsol": 2119.0}, {"member": "(111)-2×2 with adatoms, at an adatom and the nearest rest atom (bare Si and bare Si)", "note": "Here it's the mean Si–H stretch of SiH₂ on C and Si.", "r²SCAN+rVV10": 2176.0, "rev-vdW-DF2": 2105.0, "PBEsol": 2113.0}], "agreement": {"margin": 10.0, "all methods": {"on_each_member's_sign": {"agree": 2, "disagree": 0}, "on_each_pair's_order": {"agree": 0, "disagree": 0, "too_close_to_tell": 1}}, "rev-vdW-DF2 against r²SCAN+rVV10": {"on_each_member's_sign": {"agree": 2, "disagree": 0}, "on_each_pair's_order": {"agree": 0, "disagree": 0, "too_close_to_tell": 1}, "mean_difference": -70.5, "mean_absolute_difference_as_percent_of_the_mean_size": 3.2, "mean_absolute_difference_in_changes_between_members_as_percent_of_their_mean_size": null}, "PBEsol against r²SCAN+rVV10": {"on_each_member's_sign": {"agree": 2, "disagree": 0}, "on_each_pair's_order": {"agree": 0, "disagree": 0, "too_close_to_tell": 1}, "mean_difference": -61.5, "mean_absolute_difference_as_percent_of_the_mean_size": 2.8, "mean_absolute_difference_in_changes_between_members_as_percent_of_their_mean_size": null}}}, {"quantity": "the harmonic wavenumber of the mean A–H stretch of AH, after the step, in cm⁻¹", "methods_and_checks": ["Plane-wave PAW DFT on slabs in VASP 6.6.1, with each method's force constants at its own minimum, for the atoms around the named group alone. In the quantity's name, M stands for an added group's central atom, A for one of the face's own atoms other than C, N, O or a chalcogen, and Hal for a halogen. A mean is over r²SCAN+rVV10's modes of that motion, by our code's assignment, whatever their phase or intensity, so neither it nor a highest mode need be where a member's band peaks. The other methods' modes are matched to those. Anharmonicity, which these values lack, lowers a stretch of H by about 4%, or more if it's hydrogen-bonded. Against 31 measured bands of groups on semiconductors, r²SCAN+rVV10's wavenumbers (with anharmonicity for stretches of H, and otherwise harmonic) are a median 0.6% off, or 12 cm⁻¹, with 12 too high. 30 are within 6%, and the worst is 7% off. Of 23 differences of 20 cm⁻¹ or more between like bands, 23 have the right sign, and their median error is 30%. That passed our marks, which were a median of 2.5%, nine in ten within 6%, four signs in five, and differences to 50%."], "members": [{"member": "(001)-2×1, at the two atoms of one dimer (bare Si and bare Si)", "note": "Here it's the mean Si–H stretch of SiH on three Si.", "r²SCAN+rVV10": 2153.0, "rev-vdW-DF2": 2072.0, "PBEsol": 2083.0}, {"member": "(111)-2×2 with adatoms, at an adatom and the nearest rest atom (bare Si and bare Si)", "note": "Here it's the mean Si–H stretch of SiH on four Si.", "r²SCAN+rVV10": 2108.0, "rev-vdW-DF2": 2031.0, "PBEsol": 2040.0}], "agreement": {"margin": 10.0, "all methods": {"on_each_member's_sign": {"agree": 2, "disagree": 0}, "on_each_pair's_order": {"agree": 1, "disagree": 0}}, "rev-vdW-DF2 against r²SCAN+rVV10": {"on_each_member's_sign": {"agree": 2, "disagree": 0}, "on_each_pair's_order": {"agree": 1, "disagree": 0}, "mean_difference": -79.0, "mean_absolute_difference_as_percent_of_the_mean_size": 3.7, "mean_absolute_difference_in_changes_between_members_as_percent_of_their_mean_size": 8.9}, "PBEsol against r²SCAN+rVV10": {"on_each_member's_sign": {"agree": 2, "disagree": 0}, "on_each_pair's_order": {"agree": 1, "disagree": 0}, "mean_difference": -69.0, "mean_absolute_difference_as_percent_of_the_mean_size": 3.2, "mean_absolute_difference_in_changes_between_members_as_percent_of_their_mean_size": 4.4}}}, {"quantity": "the harmonic wavenumber of the highest heavy-atom stretch of CH₃ on M, after the step, in cm⁻¹", "methods_and_checks": ["Plane-wave PAW DFT on slabs in VASP 6.6.1, with each method's force constants at its own minimum, for the atoms around the named group alone. In the quantity's name, M stands for an added group's central atom, A for one of the face's own atoms other than C, N, O or a chalcogen, and Hal for a halogen. A mean is over r²SCAN+rVV10's modes of that motion, by our code's assignment, whatever their phase or intensity, so neither it nor a highest mode need be where a member's band peaks. The other methods' modes are matched to those. Anharmonicity, which these values lack, lowers a stretch of H by about 4%, or more if it's hydrogen-bonded. Against 31 measured bands of groups on semiconductors, r²SCAN+rVV10's wavenumbers (with anharmonicity for stretches of H, and otherwise harmonic) are a median 0.6% off, or 12 cm⁻¹, with 12 too high. 30 are within 6%, and the worst is 7% off. Of 23 differences of 20 cm⁻¹ or more between like bands, 23 have the right sign, and their median error is 30%. That passed our marks, which were a median of 2.5%, nine in ten within 6%, four signs in five, and differences to 50%."], "members": [{"member": "(001)-2×1, at the two atoms of one dimer (bare Si and bare Si)", "note": "Here it's the highest heavy-atom stretch of CH₃ on Si.", "r²SCAN+rVV10": 709.0, "rev-vdW-DF2": 688.0, "PBEsol": 697.0}, {"member": "(111)-2×2 with adatoms, at an adatom and the nearest rest atom (bare Si and bare Si)", "note": "Here it's the highest heavy-atom stretch of CH₃ on Si.", "r²SCAN+rVV10": 707.0, "rev-vdW-DF2": 686.0, "PBEsol": 694.0}], "agreement": {"margin": 10.0, "all methods": {"on_each_member's_sign": {"agree": 2, "disagree": 0}, "on_each_pair's_order": {"agree": 0, "disagree": 0, "too_close_to_tell": 1}}, "rev-vdW-DF2 against r²SCAN+rVV10": {"on_each_member's_sign": {"agree": 2, "disagree": 0}, "on_each_pair's_order": {"agree": 0, "disagree": 0, "too_close_to_tell": 1}, "mean_difference": -21.0, "mean_absolute_difference_as_percent_of_the_mean_size": 3.0, "mean_absolute_difference_in_changes_between_members_as_percent_of_their_mean_size": null}, "PBEsol against r²SCAN+rVV10": {"on_each_member's_sign": {"agree": 2, "disagree": 0}, "on_each_pair's_order": {"agree": 0, "disagree": 0, "too_close_to_tell": 1}, "mean_difference": -12.5, "mean_absolute_difference_as_percent_of_the_mean_size": 1.8, "mean_absolute_difference_in_changes_between_members_as_percent_of_their_mean_size": null}}}, {"quantity": "the harmonic wavenumber of the mean umbrella of CH₃ on M, after the step, in cm⁻¹", "methods_and_checks": ["Plane-wave PAW DFT on slabs in VASP 6.6.1, with each method's force constants at its own minimum, for the atoms around the named group alone. In the quantity's name, M stands for an added group's central atom, A for one of the face's own atoms other than C, N, O or a chalcogen, and Hal for a halogen. A mean is over r²SCAN+rVV10's modes of that motion, by our code's assignment, whatever their phase or intensity, so neither it nor a highest mode need be where a member's band peaks. The other methods' modes are matched to those. Anharmonicity, which these values lack, lowers a stretch of H by about 4%, or more if it's hydrogen-bonded. Against 31 measured bands of groups on semiconductors, r²SCAN+rVV10's wavenumbers (with anharmonicity for stretches of H, and otherwise harmonic) are a median 0.6% off, or 12 cm⁻¹, with 12 too high. 30 are within 6%, and the worst is 7% off. Of 23 differences of 20 cm⁻¹ or more between like bands, 23 have the right sign, and their median error is 30%. That passed our marks, which were a median of 2.5%, nine in ten within 6%, four signs in five, and differences to 50%."], "members": [{"member": "(001)-2×1, at the two atoms of one dimer (bare Si and bare Si)", "note": "Here it's the mean umbrella of CH₃ on Si.", "r²SCAN+rVV10": 1265.0, "rev-vdW-DF2": 1235.0, "PBEsol": 1208.0}, {"member": "(111)-2×2 with adatoms, at an adatom and the nearest rest atom (bare Si and bare Si)", "note": "Here it's the mean umbrella of CH₃ on Si.", "r²SCAN+rVV10": 1261.0, "rev-vdW-DF2": 1232.0, "PBEsol": 1205.0}], "agreement": {"margin": 10.0, "all methods": {"on_each_member's_sign": {"agree": 2, "disagree": 0}, "on_each_pair's_order": {"agree": 0, "disagree": 0, "too_close_to_tell": 1}}, "rev-vdW-DF2 against r²SCAN+rVV10": {"on_each_member's_sign": {"agree": 2, "disagree": 0}, "on_each_pair's_order": {"agree": 0, "disagree": 0, "too_close_to_tell": 1}, "mean_difference": -29.5, "mean_absolute_difference_as_percent_of_the_mean_size": 2.3, "mean_absolute_difference_in_changes_between_members_as_percent_of_their_mean_size": null}, "PBEsol against r²SCAN+rVV10": {"on_each_member's_sign": {"agree": 2, "disagree": 0}, "on_each_pair's_order": {"agree": 0, "disagree": 0, "too_close_to_tell": 1}, "mean_difference": -56.5, "mean_absolute_difference_as_percent_of_the_mean_size": 4.5, "mean_absolute_difference_in_changes_between_members_as_percent_of_their_mean_size": null}}}, {"quantity": "the harmonic wavenumber of the mean scissor of MH₂, after the step, in cm⁻¹", "methods_and_checks": ["Plane-wave PAW DFT on slabs in VASP 6.6.1, with each method's force constants at its own minimum, for the atoms around the named group alone. In the quantity's name, M stands for an added group's central atom, A for one of the face's own atoms other than C, N, O or a chalcogen, and Hal for a halogen. A mean is over r²SCAN+rVV10's modes of that motion, by our code's assignment, whatever their phase or intensity, so neither it nor a highest mode need be where a member's band peaks. The other methods' modes are matched to those. Anharmonicity, which these values lack, lowers a stretch of H by about 4%, or more if it's hydrogen-bonded. Against 31 measured bands of groups on semiconductors, r²SCAN+rVV10's wavenumbers (with anharmonicity for stretches of H, and otherwise harmonic) are a median 0.6% off, or 12 cm⁻¹, with 12 too high. 30 are within 6%, and the worst is 7% off. Of 23 differences of 20 cm⁻¹ or more between like bands, 23 have the right sign, and their median error is 30%. That passed our marks, which were a median of 2.5%, nine in ten within 6%, four signs in five, and differences to 50%."], "members": [{"member": "(001)-2×1, at the two atoms of one dimer (bare Si and bare Si)", "note": "Here it's the mean scissor of SiH₂ on C and Si.", "r²SCAN+rVV10": 934.0, "rev-vdW-DF2": 900.0, "PBEsol": 885.0}, {"member": "(111)-2×2 with adatoms, at an adatom and the nearest rest atom (bare Si and bare Si)", "note": "Here it's the mean scissor of SiH₂ on C and Si.", "r²SCAN+rVV10": 931.0, "rev-vdW-DF2": 899.0, "PBEsol": 881.0}], "agreement": {"margin": 10.0, "all methods": {"on_each_member's_sign": {"agree": 2, "disagree": 0}, "on_each_pair's_order": {"agree": 0, "disagree": 0, "too_close_to_tell": 1}}, "rev-vdW-DF2 against r²SCAN+rVV10": {"on_each_member's_sign": {"agree": 2, "disagree": 0}, "on_each_pair's_order": {"agree": 0, "disagree": 0, "too_close_to_tell": 1}, "mean_difference": -33.0, "mean_absolute_difference_as_percent_of_the_mean_size": 3.5, "mean_absolute_difference_in_changes_between_members_as_percent_of_their_mean_size": null}, "PBEsol against r²SCAN+rVV10": {"on_each_member's_sign": {"agree": 2, "disagree": 0}, "on_each_pair's_order": {"agree": 0, "disagree": 0, "too_close_to_tell": 1}, "mean_difference": -49.5, "mean_absolute_difference_as_percent_of_the_mean_size": 5.3, "mean_absolute_difference_in_changes_between_members_as_percent_of_their_mean_size": null}}}]}